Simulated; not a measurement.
{"material": "monolayer PtS₂ on As(01-12)", "family": "contacts to monolayer semiconductors", "design": {"channel": "PtS2", "contact": "As", "face": "(01-12)"}, "system": "monolayer PtS₂ on As(01-12)", "channel": "PtS₂", "contact": "As", "contact_structure": "arsenic type", "contact_face": "(01-12)", "method": "One unstrained sheet on a slab of the contact, relaxed in r²SCAN+rVV10 by our DFT code, with 0.1 eV of Gaussian smearing, from a structure that the learned potential PET-MAD had chosen and relaxed. The free sheet's HSE06 band edges, with spin–orbit shifts from r²SCAN in VASP, are placed by the electrostatic potential at the sheet's innermost atoms. The values are the cells' weighted mean.", "check_against_measurements": {"summary": "Against published spectra of 18 monolayers on clean conductors (such as those of Bruix et al.), hole barriers were 0.20 eV off (root mean square, and 0.64 at worst), and the change from one channel to another 0.13 eV off, while three monolayer transistors' electron barriers (Xing et al. and Liu et al.) were 0.16 to 0.63 eV under the calculated ones. The change from one contact to another is much less sure: in those spectra it was 0.23 eV off, no better than predicting no change (0.20), and in devices, mostly of thicker flakes that were calculated as one sheet, it was 0.34 eV off against 0.42, a gain that rests on one laboratory's series, with only 5 of 14 large calculated changes measured at half their size or more. One more measured contact gave no result, as its relaxation didn't settle. A later comparison, with one spectrum each of MoSSe, WSSe, PtTe₂, phosphorene, arsenene and PbI₂ (such as that of Sakano et al.), was worse: their hole barriers were 0.38 eV off (0.73 for phosphorene), and a change of channel 0.41 eV, against 0.73 for predicting none. Beyond those, only the dichalcogenides of Mo and W, PtSe₂, InSe and GaSe were compared. The other properties, the metallic compounds and most of the other contacts weren't.", "properties": {"electron barrier": {"bar": "missed, with an error of 0.23 eV in a change of contact in spectra, against 0.20 for predicting no change, though it met the bar in devices and, over all the spectra, for a change of channel", "least_change_taken_as_resolved": "0.45 eV"}, "hole barrier": {"bar": "missed, with an error of 0.23 eV in a change of contact in spectra, against 0.20 for predicting no change, though it met the bar in devices and, over all the spectra, for a change of channel", "least_change_taken_as_resolved": "0.45 eV"}}, "failed": {"a barrier's change between two contacts, against spectra": "an error in a change of 0.23 eV, against a bar of 0.40 and 0.20 for predicting no change, though it beat that against devices"}}, "limits": "This is an ideal, clean and static contact to an undoped sheet, unlike a metal that is evaporated straight onto one. The free sheet's edges are moved rigidly, which leaves out the contact's screening of the gap and the mixing of their states. Barriers read from transistors can be far lower. Only Fe, Co and Ni have spin, and no charge density wave is looked for. The sheet can shift one thin slab's work function by up to about 0.3 eV.", "definitions": "The electron barrier is the sheet's conduction edge less the Fermi level, and the hole barrier the Fermi level less its valence edge. The spacing is between the two facing planes of atoms. The work of separation parts the two without letting either relax.", "free_sheet": {"lattice_A": [3.523, 3.523], "ionisation_energy_eV": 6.964, "electron_affinity_eV": 4.313}, "values": {"electron_barrier_eV": 0.59, "hole_barrier_eV": 2.06, "work_function_of_slab_underside_eV": 4.525, "vacuum_level_change_on_adding_sheet_eV": 0.37, "rigid_work_of_separation_J_per_m2": 0.35, "spacing_between_outer_planes_A": 3.188}, "cells": [{"contact_thickness": "8 planes", "contact_strains": [0.027, -0.0045], "area_A2": 129.0, "weight": 0.5, "values": {"electron_barrier_eV": 0.461, "hole_barrier_eV": 2.189, "work_function_of_slab_underside_eV": 4.304, "vacuum_level_change_on_adding_sheet_eV": 0.461, "rigid_work_of_separation_J_per_m2": 0.351, "spacing_between_outer_planes_A": 3.198}, "largest_force_eV_per_A": 0.014, "structure_from_learned_potential": {"cell_A": [[-1.762, 9.154, 0.0], [-14.093, 0.0, 0.0], [0.0, 0.0, 27.925]], "symbols": ["Pt", "S", "S", "Pt", "S", "S", "Pt", "S", "S", "Pt", "S", "S", "Pt", "S", "S", "Pt", "S", "S", "Pt", "S", "S", "Pt", "S", "S", "Pt", "S", "S", "Pt", "S", "S", "Pt", "S", "S", "Pt", "S", "S", "As", "As", "As", "As", "As", "As", "As", "As", "As", "As", "As", "As", "As", "As", "As", "As", "As", "As", "As", "As", "As", "As", "As", "As", "As", "As", "As", "As", "As", "As", "As", "As", "As", "As", "As", "As", "As", "As", "As", "As", "As", "As", "As", "As", "As", "As", "As", "As", "As", "As", "As", "As", "As", "As", "As", "As", "As", "As", "As", "As", "As", "As", "As", "As"], "positions_A": [[-17.064, 5.607, 19.652], [-17.074, 7.643, 20.906], [-15.299, 6.634, 18.424], [-18.83, 8.654, 19.64], [-18.84, 10.686, 20.897], [-17.068, 9.682, 18.418], [-20.594, 11.703, 19.632], [-20.6, 13.737, 20.887], [-18.819, 12.723, 18.413], [-13.544, 5.622, 19.676], [-13.538, 7.664, 20.918], [-11.795, 6.637, 18.402], [-15.308, 8.67, 19.667], [-15.304, 10.707, 20.925], [-13.555, 9.702, 18.42], [-17.067, 11.715, 19.668], [-17.07, 13.754, 20.923], [-15.304, 12.748, 18.436], [-10.022, 5.615, 19.639], [-10.023, 7.651, 20.891], [-8.268, 6.629, 18.386], [-11.782, 8.672, 19.645], [-11.776, 10.7, 20.907], [-10.02, 9.685, 18.39], [-13.542, 11.724, 19.668], [-13.533, 13.761, 20.919], [-11.786, 12.733, 18.395], [-6.502, 5.602, 19.626], [-6.503, 7.634, 20.888], [-4.725, 6.617, 18.394], [-8.262, 8.657, 19.636], [-8.261, 10.694, 20.89], [-6.499, 9.666, 18.383], [-10.022, 11.713, 19.641], [-10.022, 13.754, 20.886], [-8.268, 12.72, 18.381], [-5.093, 7.202, 15.207], [-2.67, 3.771, 15.202], [-0.227, 0.318, 15.206], [-10.592, 8.315, 15.216], [-8.162, 4.886, 15.222], [-5.743, 1.462, 15.219], [-13.657, 6.024, 15.218], [-11.25, 2.591, 15.217], [-8.747, 2.435, 15.221], [-8.081, 8.161, 15.218], [-5.654, 4.732, 15.22], [-14.244, 3.562, 15.209], [-13.57, 9.275, 15.21], [-11.157, 5.853, 15.216], [-3.242, 1.3, 15.228], [-2.589, 7.012, 15.219], [-2.331, 6.632, 12.781], [-14.002, 3.199, 12.781], [-13.341, 8.92, 12.781], [-7.836, 7.776, 12.781], [-5.414, 4.343, 12.781], [-2.992, 0.911, 12.781], [-10.919, 5.488, 12.781], [-8.497, 2.055, 12.781], [-6.002, 1.848, 12.769], [-5.341, 7.569, 12.769], [-2.919, 4.136, 12.769], [-11.507, 2.992, 12.769], [-10.846, 8.713, 12.769], [-8.424, 5.281, 12.769], [-0.497, 0.704, 12.769], [-13.929, 6.425, 12.769], [-13.91, 6.398, 9.482], [-11.488, 2.966, 9.482], [-10.828, 8.687, 9.482], [-5.322, 7.543, 9.482], [-2.9, 4.11, 9.482], [-0.478, 0.677, 9.482], [-8.405, 5.254, 9.482], [-5.983, 1.822, 9.482], [-3.488, 1.615, 9.458], [-2.828, 7.336, 9.458], [-14.498, 3.903, 9.458], [-8.993, 2.759, 9.458], [-8.333, 8.48, 9.458], [-5.91, 5.047, 9.458], [-12.076, 0.47, 9.458], [-11.416, 6.192, 9.458], [-11.397, 6.165, 7.047], [-8.975, 2.732, 7.047], [-8.314, 8.453, 7.047], [-2.809, 7.309, 7.047], [-14.48, 3.876, 7.047], [-12.058, 0.444, 7.047], [-5.892, 5.021, 7.047], [-3.47, 1.588, 7.047], [-0.975, 1.381, 7.0], [-14.407, 7.102, 7.0], [-11.985, 3.67, 7.0], [-6.48, 2.525, 7.0], [-5.819, 8.246, 7.0], [-3.397, 4.814, 7.0], [-9.563, 0.237, 7.0], [-8.902, 5.958, 7.0]]}, "structure_after_dft": {"cell_A": [[-1.762, 9.154, 0.0], [-14.093, 0.0, 0.0], [0.0, 0.0, 27.925]], "symbols": ["Pt", "S", "S", "Pt", "S", "S", "Pt", "S", "S", "Pt", "S", "S", "Pt", "S", "S", "Pt", "S", "S", "Pt", "S", "S", "Pt", "S", "S", "Pt", "S", "S", "Pt", "S", "S", "Pt", "S", "S", "Pt", "S", "S", "As", "As", "As", "As", "As", "As", "As", "As", "As", "As", "As", "As", "As", "As", "As", "As", "As", "As", "As", "As", "As", "As", "As", "As", "As", "As", "As", "As", "As", "As", "As", "As", "As", "As", "As", "As", "As", "As", "As", "As", "As", "As", "As", "As", "As", "As", "As", "As", "As", "As", "As", "As", "As", "As", "As", "As", "As", "As", "As", "As", "As", "As", "As", "As"], "positions_A": [[-17.063, 5.608, 19.633], [-17.068, 7.641, 20.879], [-15.3, 6.628, 18.387], [-18.83, 8.656, 19.623], [-18.836, 10.689, 20.869], [-17.072, 9.679, 18.384], [-20.594, 11.706, 19.612], [-20.602, 13.739, 20.86], [-18.822, 12.724, 18.388], [-13.544, 5.621, 19.645], [-13.54, 7.66, 20.882], [-11.796, 6.64, 18.38], [-15.309, 8.667, 19.634], [-15.305, 10.699, 20.889], [-13.554, 9.7, 18.395], [-17.066, 11.714, 19.638], [-17.065, 13.747, 20.892], [-15.3, 12.741, 18.404], [-10.022, 5.621, 19.613], [-10.022, 7.654, 20.86], [-8.264, 6.631, 18.35], [-11.782, 8.674, 19.621], [-11.774, 10.703, 20.878], [-10.023, 9.691, 18.36], [-13.541, 11.725, 19.644], [-13.532, 13.763, 20.887], [-11.789, 12.739, 18.373], [-6.502, 5.606, 19.602], [-6.51, 7.635, 20.857], [-4.722, 6.616, 18.375], [-8.264, 8.661, 19.608], [-8.267, 10.697, 20.858], [-6.493, 9.667, 18.363], [-10.023, 11.718, 19.615], [-10.024, 13.759, 20.856], [-8.263, 12.722, 18.353], [-5.087, 7.182, 15.167], [-2.658, 3.75, 15.158], [-0.224, 0.304, 15.172], [-10.585, 8.297, 15.186], [-8.16, 4.868, 15.191], [-5.742, 1.448, 15.184], [-13.662, 6.013, 15.184], [-11.247, 2.577, 15.184], [-8.742, 2.425, 15.175], [-8.079, 8.154, 15.175], [-5.653, 4.727, 15.179], [-14.246, 3.568, 15.16], [-13.574, 9.28, 15.159], [-11.158, 5.85, 15.169], [-3.234, 1.299, 15.182], [-2.581, 7.015, 15.175], [-2.331, 6.632, 12.74], [-14.002, 3.199, 12.74], [-13.341, 8.92, 12.74], [-7.836, 7.776, 12.74], [-5.414, 4.343, 12.74], [-2.992, 0.911, 12.74], [-10.919, 5.488, 12.74], [-8.497, 2.055, 12.74], [-6.002, 1.848, 12.724], [-5.341, 7.569, 12.724], [-2.919, 4.136, 12.724], [-11.507, 2.992, 12.724], [-10.846, 8.713, 12.724], [-8.424, 5.281, 12.724], [-0.497, 0.704, 12.724], [-13.929, 6.425, 12.724], [-13.91, 6.398, 9.575], [-11.488, 2.966, 9.575], [-10.828, 8.687, 9.575], [-5.322, 7.543, 9.575], [-2.9, 4.11, 9.575], [-0.478, 0.677, 9.575], [-8.405, 5.254, 9.575], [-5.983, 1.822, 9.575], [-3.488, 1.615, 9.529], [-2.828, 7.336, 9.529], [-14.498, 3.903, 9.529], [-8.993, 2.759, 9.529], [-8.333, 8.48, 9.529], [-5.91, 5.047, 9.529], [-12.076, 0.47, 9.529], [-11.416, 6.192, 9.529], [-11.397, 6.165, 7.113], [-8.975, 2.732, 7.113], [-8.314, 8.453, 7.113], [-2.809, 7.309, 7.113], [-14.48, 3.876, 7.113], [-12.058, 0.444, 7.113], [-5.892, 5.021, 7.113], [-3.47, 1.588, 7.113], [-0.975, 1.381, 7.079], [-14.407, 7.102, 7.079], [-11.985, 3.67, 7.079], [-6.48, 2.525, 7.079], [-5.819, 8.246, 7.079], [-3.397, 4.814, 7.079], [-9.563, 0.237, 7.079], [-8.902, 5.958, 7.079]]}}, {"contact_thickness": "10 planes", "contact_strains": [0.027, -0.0045], "area_A2": 129.0, "weight": 0.5, "values": {"electron_barrier_eV": 0.72, "hole_barrier_eV": 1.931, "work_function_of_slab_underside_eV": 4.745, "vacuum_level_change_on_adding_sheet_eV": 0.279, "rigid_work_of_separation_J_per_m2": 0.35, "spacing_between_outer_planes_A": 3.179}, "largest_force_eV_per_A": 0.034, "structure_from_learned_potential": {"cell_A": [[-1.762, 9.154, 0.0], [-14.093, 0.0, 0.0], [0.0, 0.0, 30.699]], "symbols": ["Pt", "S", "S", "Pt", "S", "S", "Pt", "S", "S", "Pt", "S", "S", "Pt", "S", "S", "Pt", "S", "S", "Pt", "S", "S", "Pt", "S", "S", "Pt", "S", "S", "Pt", "S", "S", "Pt", "S", "S", "Pt", "S", "S", "As", "As", "As", "As", "As", "As", "As", "As", "As", "As", "As", "As", "As", "As", "As", "As", "As", "As", "As", "As", "As", "As", "As", "As", "As", "As", "As", "As", "As", "As", "As", "As", "As", "As", "As", "As", "As", "As", "As", "As", "As", "As", "As", "As", "As", "As", "As", "As", "As", "As", "As", "As", "As", "As", "As", "As", "As", "As", "As", "As", "As", "As", "As", "As", "As", "As", "As", "As", "As", "As", "As", "As", "As", "As", "As", "As", "As", "As", "As", "As"], "positions_A": [[-12.78, 7.331, 22.403], [-12.789, 9.365, 23.657], [-11.005, 8.356, 21.184], [-14.543, 10.382, 22.391], [-14.549, 12.414, 23.653], [-12.762, 11.402, 21.171], [-16.305, 13.436, 22.395], [-16.306, 15.472, 23.653], [-14.534, 14.448, 21.158], [-9.252, 7.342, 22.438], [-9.255, 9.378, 23.699], [-7.492, 8.374, 21.203], [-11.009, 10.39, 22.428], [-11.02, 12.423, 23.686], [-9.243, 11.416, 21.199], [-12.775, 13.437, 22.416], [-12.786, 15.47, 23.671], [-11.01, 14.462, 21.19], [-5.728, 7.347, 22.433], [-5.716, 9.382, 23.686], [-3.978, 8.358, 21.157], [-7.49, 10.399, 22.448], [-7.482, 12.441, 23.692], [-5.748, 11.413, 21.17], [-9.254, 13.449, 22.444], [-9.252, 15.489, 23.696], [-7.506, 14.473, 21.188], [-2.21, 7.338, 22.4], [-2.208, 9.378, 23.649], [-0.449, 8.344, 21.148], [-3.971, 10.393, 22.403], [-3.968, 12.43, 23.654], [-2.216, 11.404, 21.147], [-5.731, 13.448, 22.411], [-5.722, 15.48, 23.669], [-3.974, 14.461, 21.152], [-5.065, 7.138, 18.039], [-2.639, 3.704, 18.049], [-0.219, 0.276, 18.064], [-10.568, 8.305, 18.014], [-8.133, 4.857, 18.029], [-5.713, 1.416, 18.042], [-13.658, 6.011, 18.039], [-11.239, 2.589, 18.016], [-8.736, 2.418, 17.987], [-8.061, 8.126, 17.98], [-5.638, 4.69, 17.979], [-14.24, 3.566, 17.985], [-13.58, 9.285, 17.993], [-11.164, 5.856, 17.994], [-3.224, 1.268, 17.984], [-2.573, 7.001, 17.987], [-2.331, 6.632, 15.507], [-14.002, 3.199, 15.507], [-13.341, 8.92, 15.507], [-7.836, 7.776, 15.507], [-5.414, 4.343, 15.507], [-2.992, 0.911, 15.507], [-10.919, 5.488, 15.507], [-8.497, 2.055, 15.507], [-6.002, 1.848, 15.498], [-5.341, 7.569, 15.498], [-2.919, 4.136, 15.498], [-11.507, 2.992, 15.498], [-10.846, 8.713, 15.498], [-8.424, 5.281, 15.498], [-0.497, 0.704, 15.498], [-13.929, 6.425, 15.498], [-13.91, 6.398, 12.58], [-11.488, 2.966, 12.58], [-10.828, 8.687, 12.58], [-5.322, 7.543, 12.58], [-2.9, 4.11, 12.58], [-0.478, 0.677, 12.58], [-8.405, 5.254, 12.58], [-5.983, 1.822, 12.58], [-3.488, 1.615, 12.439], [-2.828, 7.336, 12.439], [-14.498, 3.903, 12.439], [-8.993, 2.759, 12.439], [-8.333, 8.48, 12.439], [-5.91, 5.047, 12.439], [-12.076, 0.47, 12.439], [-11.416, 6.192, 12.439], [-11.397, 6.165, 9.776], [-8.975, 2.732, 9.776], [-8.314, 8.453, 9.776], [-2.809, 7.309, 9.776], [-14.48, 3.876, 9.776], [-12.058, 0.444, 9.776], [-5.892, 5.021, 9.776], [-3.47, 1.588, 9.776], [-0.975, 1.381, 9.724], [-14.407, 7.102, 9.724], [-11.985, 3.67, 9.724], [-6.48, 2.525, 9.724], [-5.819, 8.246, 9.724], [-3.397, 4.814, 9.724], [-9.563, 0.237, 9.724], [-8.902, 5.958, 9.724], [-8.883, 5.932, 7.194], [-6.461, 2.499, 7.194], [-5.8, 8.22, 7.194], [-14.388, 7.076, 7.194], [-11.966, 3.643, 7.194], [-9.544, 0.21, 7.194], [-3.378, 4.787, 7.194], [-0.956, 1.355, 7.194], [-12.554, 1.148, 7.0], [-11.894, 6.869, 7.0], [-9.471, 3.436, 7.0], [-3.966, 2.292, 7.0], [-3.306, 8.013, 7.0], [-0.883, 4.58, 7.0], [-7.049, 0.004, 7.0], [-6.388, 5.725, 7.0]]}, "structure_after_dft": {"cell_A": [[-1.762, 9.154, 0.0], [-14.093, 0.0, 0.0], [0.0, 0.0, 30.699]], "symbols": ["Pt", "S", "S", "Pt", "S", "S", "Pt", "S", "S", "Pt", "S", "S", "Pt", "S", "S", "Pt", "S", "S", "Pt", "S", "S", "Pt", "S", "S", "Pt", "S", "S", "Pt", "S", "S", "Pt", "S", "S", "Pt", "S", "S", "As", "As", "As", "As", "As", "As", "As", "As", "As", "As", "As", "As", "As", "As", "As", "As", "As", "As", "As", "As", "As", "As", "As", "As", "As", "As", "As", "As", "As", "As", "As", "As", "As", "As", "As", "As", "As", "As", "As", "As", "As", "As", "As", "As", "As", "As", "As", "As", "As", "As", "As", "As", "As", "As", "As", "As", "As", "As", "As", "As", "As", "As", "As", "As", "As", "As", "As", "As", "As", "As", "As", "As", "As", "As", "As", "As", "As", "As", "As", "As"], "positions_A": [[-12.783, 7.328, 22.41], [-12.79, 9.362, 23.658], [-11.015, 8.352, 21.186], [-14.545, 10.38, 22.392], [-14.557, 12.41, 23.65], [-12.764, 11.397, 21.178], [-16.308, 13.434, 22.387], [-16.317, 15.466, 23.644], [-14.529, 14.444, 21.161], [-9.254, 7.338, 22.43], [-9.25, 9.37, 23.686], [-7.497, 8.366, 21.185], [-11.012, 10.386, 22.433], [-11.012, 12.42, 23.682], [-9.253, 11.407, 21.183], [-12.778, 13.434, 22.426], [-12.782, 15.467, 23.67], [-11.022, 14.457, 21.18], [-5.731, 7.344, 22.414], [-5.718, 9.38, 23.661], [-3.978, 8.358, 21.142], [-7.493, 10.395, 22.428], [-7.484, 12.436, 23.664], [-5.748, 11.41, 21.152], [-9.257, 13.444, 22.425], [-9.251, 15.478, 23.674], [-7.509, 14.469, 21.168], [-2.213, 7.336, 22.389], [-2.217, 9.374, 23.637], [-0.444, 8.342, 21.145], [-3.973, 10.391, 22.388], [-3.974, 12.427, 23.636], [-2.21, 11.401, 21.134], [-5.733, 13.446, 22.393], [-5.726, 15.476, 23.647], [-3.972, 14.459, 21.134], [-5.063, 7.128, 17.991], [-2.639, 3.695, 18.001], [-0.22, 0.272, 18.005], [-10.563, 8.296, 17.958], [-8.132, 4.849, 17.981], [-5.718, 1.409, 17.991], [-13.66, 6.008, 17.983], [-11.238, 2.583, 17.958], [-8.743, 2.42, 17.908], [-8.073, 8.128, 17.9], [-5.645, 4.689, 17.901], [-14.244, 3.569, 17.912], [-13.584, 9.293, 17.914], [-11.165, 5.861, 17.914], [-3.23, 1.261, 17.908], [-2.574, 6.994, 17.912], [-2.331, 6.632, 15.44], [-14.002, 3.199, 15.44], [-13.341, 8.92, 15.44], [-7.836, 7.776, 15.44], [-5.414, 4.343, 15.44], [-2.992, 0.911, 15.44], [-10.919, 5.488, 15.44], [-8.497, 2.055, 15.44], [-6.002, 1.848, 15.439], [-5.341, 7.569, 15.439], [-2.919, 4.136, 15.439], [-11.507, 2.992, 15.439], [-10.846, 8.713, 15.439], [-8.424, 5.281, 15.439], [-0.497, 0.704, 15.439], [-13.929, 6.425, 15.439], [-13.91, 6.398, 12.649], [-11.488, 2.966, 12.649], [-10.828, 8.687, 12.649], [-5.322, 7.543, 12.649], [-2.9, 4.11, 12.649], [-0.478, 0.677, 12.649], [-8.405, 5.254, 12.649], [-5.983, 1.822, 12.649], [-3.488, 1.615, 12.45], [-2.828, 7.336, 12.45], [-14.498, 3.903, 12.45], [-8.993, 2.759, 12.45], [-8.333, 8.48, 12.45], [-5.91, 5.047, 12.45], [-12.076, 0.47, 12.45], [-11.416, 6.192, 12.45], [-11.397, 6.165, 9.783], [-8.975, 2.732, 9.783], [-8.314, 8.453, 9.783], [-2.809, 7.309, 9.783], [-14.48, 3.876, 9.783], [-12.058, 0.444, 9.783], [-5.892, 5.021, 9.783], [-3.47, 1.588, 9.783], [-0.975, 1.381, 9.745], [-14.407, 7.102, 9.745], [-11.985, 3.67, 9.745], [-6.48, 2.525, 9.745], [-5.819, 8.246, 9.745], [-3.397, 4.814, 9.745], [-9.563, 0.237, 9.745], [-8.902, 5.958, 9.745], [-8.883, 5.932, 7.266], [-6.461, 2.499, 7.266], [-5.8, 8.22, 7.266], [-14.388, 7.076, 7.266], [-11.966, 3.643, 7.266], [-9.544, 0.21, 7.266], [-3.378, 4.787, 7.266], [-0.956, 1.355, 7.266], [-12.554, 1.148, 7.113], [-11.894, 6.869, 7.113], [-9.471, 3.436, 7.113], [-3.966, 2.292, 7.113], [-3.306, 8.013, 7.113], [-0.883, 4.58, 7.113], [-7.049, 0.004, 7.113], [-6.388, 5.725, 7.113]]}}], "run_times": ["starting structure from the learned potential PET-MAD, 2 runs (100 to 116 atoms): 36 to 86 s each on 16 vCPUs (AMD EPYC, Intel Xeon).", "r²SCAN+rVV10 relaxation in our DFT code, 2 runs (100 to 116 atoms): 398 to 517 s each on 60 vCPUs (AMD EPYC, Intel Xeon).", "r²SCAN+rVV10 single point in our DFT code, 2 runs (100 to 116 atoms): 84 to 245 s each on 60 vCPUs (AMD EPYC).", "r²SCAN+rVV10 single points on the whole and its two parts in our DFT code (100 atoms): 91 s on 60 vCPUs (AMD EPYC).", "r²SCAN+rVV10 single points on the whole and its two parts in our DFT code (116 atoms): 407 s on 60 vCPUs (AMD EPYC)."]}